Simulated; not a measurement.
{"formula": "Ti8CrGa2", "space_group": "Immm", "property": "orbital make-up of the electronic states", "method": {"name": "r²SCAN, with Löwdin's projections of the states", "program": "our DFT code", "known_error": "In our tests on 61 crystals, our DFT code and VASP agreed within 0.05 eV on a centre and 1 point on a share nine times in ten, but another choice of orbitals often changes a share by 10 to 60% of itself, and typically moves a centre by 0.1 eV, or by 0.3 for an early metal's d and 0.7 for a metal's p."}, "notes": ["Our DFT code projects the states on free atoms' orbitals, made orthogonal by Löwdin's method, and our own script averages over energy, so counts and shares are approximate.", "A shell's centre is the mean energy of the middle 80% of its filled states, over all its element's atoms, and its marks are the means around their 10% and 90% points. Its count includes its share of the bonds, so a formally empty shell has one too.", "Energies are from the Fermi level, and states are counted down to −17 eV. A shell may have gaps between its marks, so its centre is a mean and needn't be a level. Weight in a distant band can pull a mark far out, and the centre too.", "Densities of states are of both spins, and are converged to about 5%, except beside narrow peaks and in dips. Those at the Fermi level are averaged over about 0.1 eV, so beside a steep edge they take in its tail.", "The rest of the states lies in shells that aren't named, such as most elements' outer s, or in no orbital, as between the atoms. Most metals' empty p shells aren't projected on, so their neighbours' counts and shares take in part of that weight.", "The remaining notes are on the crystal's structure and ground state.", "r²SCAN puts the magnetic metals Cr, Fe and Co too low in energy beside many of their compounds, so one that has been made can seem unstable, most of all where that element is among its competing phases.", "r²SCAN can give a metal moments that are too large, or that the real one lacks, and can choose the wrong order."], "caution": "The crystal's structure or ground state is in some doubt; see the notes after the results.", "structure": {"cell": {"a": 4.6, "b": 6.055, "c": 12.937}, "sites": [["Ti", "4g", 0, 0.264, 0], ["Ti", "4i", 0, 0, 0.1762], ["Ti", "8l", 0, 0.2294, 0.3675], ["Cr", "2b", 0, 0.5, 0.5], ["Ga", "4j", 0.5, 0, 0.3121]], "relaxed_in": "r²SCAN", "starting_structure": "a calculated one from the Alexandria database"}, "values": {"filled_shells": {"Ti 3d": {"electrons_per_atom": 2.9, "centre_eV": -1.36, "lower_mark_eV": -3.0, "upper_mark_eV": -0.3}, "Cr 3d": {"electrons_per_atom": 5.3, "centre_eV": -1.75, "lower_mark_eV": -2.5, "upper_mark_eV": -0.7}, "Ga 4s": {"electrons_per_atom": 1.2, "centre_eV": -6.86, "lower_mark_eV": -7.9, "upper_mark_eV": -4.0}, "Ga 4p": {"electrons_per_atom": 2.8, "centre_eV": -2.43, "lower_mark_eV": -4.2, "upper_mark_eV": -0.9}}, "states_at_the_fermi_level_per_eV_per_atom": 0.73, "mean_states_per_eV_per_atom_in_ranges_from_the_fermi_level": {"−1.5 to 0 eV": 1.1, "−0.3 to 0 eV": 0.76, "0 to 0.3 eV": 0.69, "0 to 1.5 eV": 0.95}, "shares_at_the_fermi_level_percent": {"Ti 3d": 80, "Cr 3d": 7, "Ga 4p": 5, "the rest": 9}, "states_at_the_fermi_level_per_eV_per_atom_of_its_element": {"Ti 3d": 0.8, "Cr 3d": 0.55, "Ga 4s": 0.01, "Ga 4p": 0.19}}, "ground_state": {"method": "r²SCAN", "program": "our DFT code", "energy_above_hull_meV_per_atom": 65, "magnetic_order": "antiferromagnetic"}, "notes_on_the_results": {"notes": ["Within 1.5 eV of the Fermi level the density of states, per eV and atom and averaged over about 0.1 eV, is highest (1.36) at −0.55 eV. It stays above half of that from −2.63 to +0.18 eV, which reaches beyond those 1.5 eV. Within 1.5 eV of the Fermi level it is lowest (0.64) at +0.30 eV.", "The remaining notes are on the crystal's structure and ground state.", "In its magnetic order, a distortion shifts atoms by up to 0.02 Å, which is averaged out in the structure that is given."]}, "run_times": {"this_property": ["Our DFT code, r²SCAN single point with density of states (22 atoms, 8×8×8 k-mesh, 15×15×15 k-mesh for the density of states, spin-polarised): 7.9 min on 16 vCPUs (AMD EPYC)."]}}